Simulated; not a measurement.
{"formula": "EuZn13", "space_group": "Fm-3c", "property": "relaxed structure and formation energy", "method": {"name": "r²SCAN", "program": "dft", "known_error": "On alloys and other crystals with few anions or none in our tests, it missed measured formation enthalpies by 0.05 eV per atom and volumes by 1.5% on average. Its competing phases and elements may have used any of our builds. Put on one zero, their energies agreed within 0.13 meV per atom in nine of ten, but about one magnetic run in fifty ended in another state."}, "notes": ["A learned potential took the relaxation's first steps, and DFT finished it. No distortion of lower symmetry was looked for, except any that an order of spins or orbitals brings, so the crystal may be unstable against one.", "The hull is built from a list of measured and predicted phases of these elements, in the same method. Most of those were relaxed by a learned potential and then loosely by DFT, which in a few left the potential's cell as it was.", "The states at the Fermi level are averaged over about 0.1 eV.", "A label such as Zn1 counts that element's sites, in the structure's order.", "Our list of phases has no other structure of this formula, so none was compared.", "r²SCAN puts Eu's filled 4f levels too high, which narrows the gap of a compound of divalent Eu or closes it, and its volume can be 5% too small.", "r²SCAN can choose the wrong magnetic order in a metal."], "values": {"formation_energy_eV_per_atom": -0.222, "energy_above_hull_meV_per_atom": 1, "cohesive_energy_eV_per_atom": 1.74, "band_gap_eV": 0.0, "states_at_fermi_level_per_eV_per_atom": 0.16, "unenhanced_sommerfeld_coefficient_mJ_per_K2_per_mol_of_atoms": 0.38, "density_g_per_cm3": 7.62, "volume_Å3_per_atom": 15.6, "magnetic_order": "ferromagnetic", "kind_of_order_is_decided_in_this_method": true, "net_moment_μB_per_formula_unit": 7.11, "dimensions_of_bonding": 3, "is_polar": false, "nearest_neighbours_Å": {"Zn–Zn": 2.52, "Eu–Zn": 3.5}, "neighbours": {"Eu": "24 Zn at 3.50 Å", "Zn1": "12 Zn at 2.60 Å [icosahedron]", "Zn2": "10 Zn at 2.52 to 2.90 Å and 2 Eu at 3.50 Å"}, "lowest_mixture_of_other_formulas": [{"formula": "Eu4Zn51", "space_group": "R-3", "share_of_atoms": 0.982, "formation_energy_eV_per_atom": -0.227, "structure_is_from": "the Materials Project"}, {"formula": "Zn", "share_of_atoms": 0.018}], "energy_above_that_mixture_meV_per_atom": 1}, "measured": ["Measured at an unlisted temperature: a = 12.210 Å (Izvestiya Akademii Nauk SSSR, Neorganicheskie Materialy 2, 630, 1966; COD 1524778). The relaxed volume is 4.0% smaller. In the measured cell, the relaxed fractional coordinates put every atom within 0.03 Å of its measured place.", "Measured: volume 16.25 Å³/atom (diffraction)."], "structure": {"cell": {"a": 12.045}, "sites": [["Eu", "8a", 0.25, 0.25, 0.25], ["Zn", "8b", 0, 0, 0], ["Zn", "96i", 0, 0.1202, 0.1793]], "relaxed_in": "r²SCAN", "before_relaxation": {"source": "a measured one from the Crystallography Open Database", "space_group": "Fm-3c", "cell": {"a": 12.21}, "sites": [["Eu", "8a", 0.25, 0.25, 0.25], ["Zn", "8b", 0, 0, 0], ["Zn", "96i", 0, 0.122, 0.178]]}}, "notes_on_the_results": {"notes": ["The formation energy is relative to distorted bcc Eu (antiferromagnetic in r²SCAN) and hcp Zn.", "The relaxed crystal is itself among the listed phases, one from the Materials Project, and the Materials Project or the COD lists a sample in its space group."]}, "run_times": {"relaxation_and_ground_state": ["The learned potential PET-OMat, first guess at the structure, which DFT may not use (28 atoms): 12 s on 4 vCPUs (AMD EPYC).", "r²SCAN single point (28 atoms, 3×3×3 k-mesh, spin-polarised): 18 s on 4 vCPUs (AMD EPYC).", "r²SCAN single point, 9 runs (spin-polarised): from 10 s (28 atoms, 5×5×5 k-mesh, light settings) to 51 s (56 atoms, 108 k-points) on 16 vCPUs (AMD EPYC), summing to 3.6 min.", "r²SCAN relaxation (28 atoms, 5×5×5 k-mesh, spin-polarised, 5 steps): 23 s on 16 vCPUs (AMD EPYC).", "r²SCAN single point with band energies (28 atoms, 6×6×6 k-mesh, bands at 29 k-points, spin-polarised): 30 s on 16 vCPUs (AMD EPYC).", "Together these used 73 vCPU-minutes."]}}